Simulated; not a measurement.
{"material": "amorphous Zn₃₇Al₃₆Si₂₇ oxide", "family": "silicate glasses and oxynitrides", "design": {"base": "Al", "second": "Si", "second_percent": 27, "third": "Zn", "third_percent": 37, "fourth": null, "fourth_percent": 0, "nitrogen": 0}, "nominal_atomic_percent": {"Al": 14.69, "O": 59.18, "Si": 11.02, "Zn": 15.1}, "method": "One cell of this glass, which learned potentials quenched from the melt and DFT then relaxed. One cell's values scatter about the glass's. Springs kept the hot anions from pairing. So fast a quench leaves more disorder than a real glass has, and the composition may really crystallise or unmix. VASP then calculated the cells in r²SCAN+rVV10 at one k-point, without spin. A cell counts as relaxed if no force is over 0.15 eV/Å. A learned potential proposes how the ions follow a strain or a field, and directions in which it slides are pinned. That can leave one cell's modulus a fifth too high. The moduli are Voigt's averages, an upper bound. Neighbours are counted within 1.32 times the cation's usual distance to its three nearest anions, and their means are over the cations. The mean bond length averages each kind of bond's median. The formation energy is from the elements' crystals and molecules, whose runs had their own cutoff and k-meshes, with no correction. The electrons' responses are plain r²SCAN's. The spectrum is of independent electrons on a finer mesh, with the empty bands raised by HSE06's shift. Tauc's line is fitted where α is 30,000 to 200,000 per cm, and no gap is given where it ends well below the cells' lowest transitions. The index is at 633 nm, from ε∞ in a finite field, with that spectrum's dispersion.", "check_against_measurements": {"summary": "Against measurements on dense films and bulk glasses of oxides and oxynitrides, this method's mean error, and its root-mean-square error in a change, were: density 1% low and 5% (45 cases); Young's modulus 18% low and 21% (29 cases); index 1% high and 3% (34 cases); dielectric constant κ 3% low and 37% (76 cases); Tauc gap 13% low and 23% (31 cases, and 1 with no value). Over amorphous materials of all sorts, they were 1% high and 2% for 50 bond lengths, and 1% high and 13% for 53 coordination numbers. No formation energy or thermal conductivity was compared.", "properties": {"density": {"bar": "met", "least_change_taken_as_resolved": "12%"}, "Young's modulus": {"bar": "missed, with an error in a change of 21% (23% among films), against a bar of 11% and 64% for predicting no change", "least_change_taken_as_resolved": "26%"}, "refractive index": {"bar": "missed, with an error in a change of 4.1% among films, against a bar of 3.5% and 19% for predicting no change", "least_change_taken_as_resolved": "7%"}, "dielectric constant κ": {"bar": "missed, with an error in a change of 37% (45% among films), against a bar of 15% and 90% for predicting no change", "least_change_taken_as_resolved": "45%"}, "Tauc gap": {"bar": "missed, with an error in a change of 23%, against a bar of 9% and 39% for predicting no change", "least_change_taken_as_resolved": "26%"}, "mean bond length": {"bar": "missed, with an error in a change of 2.7% among films, against a bar of 2% and 22% for predicting no change", "least_change_taken_as_resolved": "4%"}, "mean coordination number": {"bar": "missed, with an error in a change of 13% (15% among films), against a bar of 10% and 69% for predicting no change", "least_change_taken_as_resolved": "17%"}}}, "atoms_in_the_cell": {"Al": 14, "O": 58, "Si": 11, "Zn": 15}, "density_g_per_cm3": 3.617, "youngs_modulus_gpa": 93.158, "mean_coordination": 4.275, "mean_bond_length_angstrom": 1.839, "formation_energy_ev_per_atom": -2.606, "static_dielectric_constant": 7.794, "refractive_index": 1.686, "bulk_modulus_gpa": 70.969, "shear_modulus_gpa": 36.355, "electronic_dielectric_constant": 2.791, "hse06_gap_between_levels_at_gamma_ev": 4.536, "failures": [], "structure_from_the_learned_potential": {"cubic_cell_side_angstrom": 10.63, "positions_angstrom": {"Al": [[10.515, 7.92, 1.989], [6.751, 8.936, 0.054], [2.387, 10.515, 6.231], [8.596, 0.988, 9.61], [8.301, 2.728, 4.187], [8.552, 10.606, 2.099], [9.275, 2.67, 1.546], [9.559, 5.076, 3.288], [9.215, 6.107, 8.754], [1.189, 9.915, 3.957], [7.894, 10.201, 5.142], [4.586, 2.647, 10.407], [7.734, 9.05, 8.167], [3.442, 5.265, 6.423]], "O": [[8.012, 9.965, 9.742], [1.267, 2.119, 8.366], [6.52, 7.39, 1.051], [6.659, 7.993, 9.134], [9.699, 5.427, 7.24], [10.16, 5.575, 10.093], [9.23, 1.113, 0.643], [8.567, 6.727, 5.296], [9.622, 9.297, 1.378], [0.515, 7.366, 6.066], [3.176, 5.781, 4.771], [3.826, 6.589, 7.473], [0.811, 7.635, 0.515], [2.62, 1.707, 6.224], [4.288, 7.822, 2.391], [8.554, 9.618, 3.654], [8.36, 1.271, 5.257], [0.038, 5.369, 4.632], [5.627, 1.833, 0.974], [5.241, 3.203, 3.883], [4.031, 10.204, 6.911], [5.486, 1.626, 6.142], [9.92, 3.3, 3.192], [2.222, 4.18, 7.056], [1.48, 10.109, 7.742], [5.113, 9.867, 0.094], [8.009, 3.71, 0.792], [0.275, 2.681, 5.837], [0.933, 10.565, 10.164], [5.168, 5.26, 2.125], [6.944, 10.118, 1.534], [7.229, 3.586, 5.553], [8.115, 1.701, 2.713], [0.451, 2.849, 0.961], [0.949, 8.303, 3.306], [4.462, 0.105, 2.568], [9.462, 6.617, 2.47], [1.606, 5.246, 1.042], [0.528, 10.404, 5.525], [0.873, 0.696, 2.982], [2.2, 3.526, 2.893], [1.845, 6.324, 9.149], [6.097, 9.925, 5.108], [5.75, 3.919, 10.001], [9.832, 0.671, 8.33], [3.067, 3.111, 0.433], [6.398, 6.979, 3.732], [4.766, 4.027, 6.409], [8.557, 9.405, 6.582], [6.414, 10.285, 7.732], [9.357, 7.946, 8.622], [7.882, 4.452, 3.381], [3.214, 8.599, 9.341], [7.694, 5.247, 9.197], [7.846, 2.46, 9.118], [4.24, 6.481, 10.168], [2.781, 9.674, 4.706], [4.251, 1.551, 9.085]], "Si": [[0.959, 6.139, 10.48], [0.815, 0.591, 8.701], [10.013, 6.198, 5.888], [1.848, 3.652, 1.295], [5.52, 10.626, 6.46], [7.375, 3.781, 9.892], [1.523, 2.771, 6.865], [5.69, 3.095, 5.423], [5.483, 0.273, 1.398], [3.31, 7.01, 8.933], [5.604, 6.821, 2.304]], "Zn": [[4.432, 9.316, 3.787], [3.791, 4.532, 3.394], [10.461, 8.945, 6.863], [4.083, 2.421, 7.471], [3.817, 8.239, 0.568], [6.082, 6.248, 9.799], [1.682, 6.909, 4.483], [4.271, 10.207, 8.917], [0.731, 0.853, 1.132], [6.391, 3.652, 2.148], [7.117, 5.495, 4.874], [0.94, 2.457, 3.933], [10.169, 8.959, 10.125], [9.871, 1.092, 6.361], [8.206, 7.74, 3.602]]}}, "structure_relaxed_by_dft": {"cubic_cell_side_angstrom": 10.601, "positions_angstrom": {"Al": [[10.5, 7.903, 1.975], [6.699, 8.915, 0.021], [2.404, 10.505, 6.221], [8.551, 0.968, 9.568], [8.279, 2.715, 4.166], [8.514, 10.573, 2.084], [9.24, 2.664, 1.53], [9.546, 5.056, 3.278], [9.202, 6.071, 8.72], [1.204, 9.885, 3.957], [7.859, 10.161, 5.133], [4.559, 2.649, 10.377], [7.732, 9.013, 8.124], [3.452, 5.274, 6.395]], "O": [[8.002, 9.907, 9.717], [1.238, 2.145, 8.359], [6.486, 7.384, 1.034], [6.603, 7.983, 9.062], [9.736, 5.375, 7.228], [10.108, 5.548, 10.091], [9.192, 1.109, 0.625], [8.577, 6.687, 5.292], [9.607, 9.281, 1.376], [0.565, 7.332, 6.062], [3.201, 5.776, 4.741], [3.809, 6.595, 7.453], [0.819, 7.619, 0.498], [2.608, 1.721, 6.223], [4.258, 7.79, 2.409], [8.511, 9.593, 3.636], [8.321, 1.261, 5.238], [0.079, 5.353, 4.6], [5.594, 1.837, 0.967], [5.246, 3.183, 3.876], [4.04, 10.183, 6.934], [5.461, 1.635, 6.139], [9.894, 3.279, 3.183], [2.237, 4.187, 7.034], [1.516, 10.111, 7.734], [5.059, 9.844, 0.082], [7.975, 3.698, 0.763], [0.258, 2.692, 5.828], [0.944, 10.541, 10.146], [5.165, 5.239, 2.111], [6.907, 10.097, 1.502], [7.238, 3.577, 5.546], [8.08, 1.694, 2.693], [0.44, 2.843, 0.956], [0.959, 8.28, 3.295], [4.422, 0.102, 2.563], [9.451, 6.596, 2.454], [1.583, 5.244, 1.083], [0.544, 10.388, 5.521], [0.866, 0.688, 2.987], [2.209, 3.495, 2.895], [1.829, 6.239, 9.126], [6.06, 9.893, 5.102], [5.717, 3.903, 9.929], [9.804, 0.644, 8.308], [3.05, 3.13, 0.423], [6.387, 6.972, 3.724], [4.778, 4.047, 6.395], [8.557, 9.336, 6.534], [6.505, 10.32, 7.684], [9.328, 7.901, 8.592], [7.865, 4.442, 3.368], [3.126, 8.55, 9.348], [7.667, 5.231, 9.134], [7.821, 2.443, 9.062], [4.22, 6.448, 10.146], [2.789, 9.639, 4.715], [4.2, 1.552, 9.065]], "Si": [[0.943, 6.108, 10.464], [0.816, 0.604, 8.689], [10.032, 6.161, 5.876], [1.834, 3.644, 1.305], [5.525, 0.013, 6.475], [7.346, 3.768, 9.832], [1.504, 2.79, 6.857], [5.694, 3.092, 5.419], [5.443, 0.271, 1.387], [3.274, 6.969, 8.919], [5.586, 6.805, 2.297]], "Zn": [[4.458, 9.289, 3.808], [3.8, 4.511, 3.378], [10.459, 8.912, 6.826], [4.065, 2.465, 7.465], [3.766, 8.194, 0.594], [6.057, 6.234, 9.736], [1.714, 6.899, 4.452], [4.075, 10.196, 8.94], [0.717, 0.844, 1.142], [6.379, 3.628, 2.137], [7.098, 5.485, 4.859], [0.947, 2.446, 3.941], [10.126, 8.934, 10.088], [9.833, 1.091, 6.343], [8.203, 7.709, 3.597]]}}, "run_times": ["melt and quench on the learned potential PET-MAD-S 1.6 (with VASP's single points, to correct its pressure), 4 runs (98 atoms): 1,935 to 3,551 s each on 16 vCPUs (AMD EPYC, Intel Xeon).", "r²SCAN+rVV10 relaxation in VASP, 6 runs (98 to 103 atoms): 516 to 2,294 s each on 16 vCPUs (AMD EPYC, Intel Xeon).", "r²SCAN response to a field in VASP, 4 runs (98 to 103 atoms): 818 to 1,632 s each on 16 vCPUs (AMD EPYC, Intel Xeon).", "r²SCAN+rVV10 force constants in VASP, 4 runs (98 to 103 atoms): 953 to 1,643 s each on 16 vCPUs (AMD EPYC, Intel Xeon).", "r²SCAN+rVV10 elastic constants in VASP, 6 runs (98 to 103 atoms): 1,552 to 3,150 s each on 16 vCPUs (AMD EPYC, Intel Xeon).", "HSE06 levels in VASP, 4 runs (98 to 103 atoms): 154 to 242 s each on 16 vCPUs (AMD EPYC, Intel Xeon).", "r²SCAN optical spectrum in VASP, 4 runs (98 to 103 atoms): 708 to 1,577 s each on 16 vCPUs (AMD EPYC, Intel Xeon).", "melt and quench on the learned potential PET-MAD-S 1.6 (with VASP's single points, to correct its pressure), 2 runs (103 atoms): 8,994 to 9,044 s each on 4 vCPUs (AMD EPYC)."]}